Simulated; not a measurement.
{"formula": "Rh4Ge3P", "space_group": "Pm", "property": "relaxed structure and formation energy", "method": {"name": "r²SCAN", "program": "dft", "known_error": "On alloys and other crystals with few anions or none in our tests, it missed measured formation enthalpies by 0.05 eV per atom and volumes by 1.5% on average. Its competing phases and elements may have used any of our builds. Put on one zero, their energies agreed within 0.13 meV per atom in nine of ten, but about one magnetic run in fifty ended in another state."}, "notes": ["A learned potential took the relaxation's first steps, and DFT finished it. No distortion of lower symmetry was looked for, except any that an order of spins or orbitals brings, so the crystal may be unstable against one.", "The hull is built from a list of measured and predicted phases of these elements, in the same method. Most of those were relaxed by a learned potential and then loosely by DFT, which in a few left the potential's cell as it was.", "In our tests the cohesive energies of 22 transition metals missed by 0.4 eV per atom on average, and a compound carries its elements' errors in proportion.", "The states at the Fermi level are averaged over about 0.1 eV.", "A label such as Rh1 counts that element's sites, in the structure's order.", "The formation energy is relative to fcc Rh, diamond Ge and black P (measured enthalpies usually start from red P or else from white P, which lies higher)."], "structure": {"cell": {"a": 5.566, "b": 3.391, "c": 6.27, "beta": 90.27}, "sites": [["Rh", "1a", 0, 0, 0], ["Rh", "1a", 0.4846, 0, 0.0809], ["Rh", "1b", 0.0033, 0.5, 0.6104], ["Rh", "1b", 0.4928, 0.5, 0.5053], ["Ge", "1a", 0.1813, 0, 0.3708], ["Ge", "1a", 0.6912, 0, 0.7239], ["Ge", "1b", 0.8064, 0.5, 0.23], ["P", "1b", 0.3072, 0.5, 0.8703]], "relaxed_in": "r²SCAN", "before_relaxation": {"source": "a guess, made by putting other elements into another crystal's structure, and relaxing or resizing it with learned potentials", "space_group": "Pm", "cell": {"a": 5.556, "b": 3.452, "c": 6.218, "beta": 90.16}, "sites": [["Rh", "1a", 0, 0, 0], ["Rh", "1a", 0.4835, 0, 0.0784], ["Rh", "1b", 0.0011, 0.5, 0.6093], ["Rh", "1b", 0.4917, 0.5, 0.506], ["Ge", "1a", 0.1832, 0, 0.3753], ["Ge", "1a", 0.6908, 0, 0.7207], ["Ge", "1b", 0.8026, 0.5, 0.2262], ["P", "1b", 0.3005, 0.5, 0.8734]]}}, "values": {"formation_energy_eV_per_atom": -0.634, "energy_above_hull_meV_per_atom": 15, "cohesive_energy_eV_per_atom": 5.23, "band_gap_eV": 0.0, "states_at_fermi_level_per_eV_per_atom": 0.25, "unenhanced_sommerfeld_coefficient_mJ_per_K2_per_mol_of_atoms": 0.58, "density_g_per_cm3": 9.27, "volume_Å3_per_atom": 14.79, "magnetic_order": "none", "dimensions_of_bonding": 3, "is_polar": true, "nearest_neighbours_Å": {"Rh–P": 2.34, "Rh–Ge": 2.43}, "neighbours": {"Rh1": "4 Ge (1 at 2.43, 2 at 2.48 and 1 at 2.53 Å), 2 P at 2.54 Å and 4 Rh (1 at 2.74, 1 at 2.92 and 2 at 2.97 Å)", "Rh2": "2 P at 2.36 Å, 4 Ge (1 at 2.49, 1 at 2.52 and 2 at 2.63 Å) and 2 Rh at 2.74 and 2.92 Å", "Rh3": "1 P at 2.34 Å, 5 Ge (2 at 2.48, 2 at 2.53 and 1 at 2.62 Å) and 4 Rh (1 at 2.81, 1 at 2.91 and 2 at 2.97 Å)", "Rh4": "5 Ge (2 at 2.44, 1 at 2.46 and 2 at 2.56 Å), 1 P at 2.52 Å and 2 Rh at 2.81 and 2.91 Å", "Ge1": "6 Rh at 2.48 to 2.56 Å and 2 Ge at 2.83 Å", "Ge2": "6 Rh at 2.43 to 2.53 Å and 2 P at 2.88 Å", "Ge3": "6 Rh at 2.46 to 2.63 Å and 2 Ge at 2.83 Å", "P": "6 Rh at 2.34 to 2.54 Å and 2 Ge at 2.88 Å"}, "lowest_mixture_of_other_formulas": [{"formula": "Rh8Ge7P", "space_group": "Pm", "share_of_atoms": 0.5, "formation_energy_eV_per_atom": -0.605, "structure_is_from": "our own calculations"}, {"formula": "Rh8Ge5P3", "space_group": "P1", "share_of_atoms": 0.5, "formation_energy_eV_per_atom": -0.686, "structure_is_from": "our own calculations"}], "energy_above_that_mixture_meV_per_atom": 12}, "notes_on_the_results": {"notes": ["The crystal lies 15 meV per atom above another structure of this formula, one from our own calculations in space group Pmc2_1. That structure has a formation energy of −0.649 eV per atom and 14.8 Å³ per atom, and is listed with 16 atoms in its primitive cell. On its own mesh of k-points, that structure's gap is zero in r²SCAN.", "The relaxed crystal is itself among the listed phases, one built by analogy with a form of Rh₄Ge₃As.", "No lower state came from starting with parallel spins."]}, "run_times": {"relaxation_and_ground_state": ["The learned potential PET-MAD, first guess at the structure, which DFT may not use (8 atoms): 12 s on 4 vCPUs (AMD EPYC).", "r²SCAN single point, 4 runs (8 atoms): from 15 s (80 k-points, spin-polarised) to 39 s (280 k-points, spin-polarised, light settings) on 4 vCPUs (AMD EPYC), summing to 98 s.", "r²SCAN single point (8 atoms, 720 k-points): 12 s on 16 vCPUs (AMD EPYC).", "r²SCAN relaxation (8 atoms, 320 k-points, 7 steps): 15 s on 16 vCPUs (AMD EPYC).", "r²SCAN single point with band energies (8 atoms, 378 k-points, bands at 497 k-points): 21 s on 16 vCPUs (AMD EPYC).", "Together these used 20 vCPU-minutes."]}}